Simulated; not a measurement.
{"formula": "Zr6InGa", "space_group": "Pm-3", "property": "relaxed structure and formation energy", "method": {"name": "r²SCAN", "program": "dft", "known_error": "On alloys and other crystals with few anions or none in our tests, it missed measured formation enthalpies by 0.05 eV per atom and volumes by 1.5% on average. Its competing phases and elements may have used any of our builds. Put on one zero, their energies agreed within 0.13 meV per atom in nine of ten, but about one magnetic run in fifty ended in another state."}, "notes": ["A learned potential took the relaxation's first steps, and DFT finished it. No distortion of lower symmetry was looked for, except any that an order of spins or orbitals brings, so the crystal may be unstable against one.", "The hull is built from a list of measured and predicted phases of these elements, in the same method. Most of those were relaxed by a learned potential and then loosely by DFT, which in a few left the potential's cell as it was.", "In our tests the cohesive energies of 22 transition metals missed by 0.4 eV per atom on average, and a compound carries its elements' errors in proportion.", "The states at the Fermi level are averaged over about 0.1 eV.", "The formation energy is relative to ω-Zr (lower in r²SCAN than its usual form), tetragonal In and α-Ga."], "values": {"formation_energy_eV_per_atom": -0.296, "energy_above_hull_meV_per_atom": 52, "cohesive_energy_eV_per_atom": 5.22, "band_gap_eV": 0.0, "states_at_fermi_level_per_eV_per_atom": 1.07, "unenhanced_sommerfeld_coefficient_mJ_per_K2_per_mol_of_atoms": 2.52, "density_g_per_cm3": 7.02, "volume_Å3_per_atom": 21.66, "magnetic_order": "none", "dimensions_of_bonding": 3, "is_polar": false, "nearest_neighbours_Å": {"Zr–Zr": 2.75, "Zr–Ga": 3.11, "Zr–In": 3.12}, "neighbours": {"Zr": "10 Zr (1 at 2.75, 1 at 2.82 and 8 at 3.41 Å), 2 Ga at 3.11 Å and 2 In at 3.12 Å", "In": "12 Zr at 3.12 Å [icosahedron]", "Ga": "12 Zr at 3.11 Å [icosahedron]"}, "lowest_mixture_of_other_formulas": [{"formula": "Zr3In", "space_group": "Pm-3m", "share_of_atoms": 0.5, "formation_energy_eV_per_atom": -0.298, "structure_is_from": "the Materials Project"}, {"formula": "Zr2Ga", "space_group": "I4/mcm", "share_of_atoms": 0.375, "formation_energy_eV_per_atom": -0.53, "structure_is_from": "the Materials Project"}, {"formula": "Zr", "share_of_atoms": 0.125}], "energy_above_that_mixture_meV_per_atom": 52}, "structure": {"cell": {"a": 5.575}, "sites": [["Zr", "6f", 0.253, 0, 0.5], ["In", "1a", 0, 0, 0], ["Ga", "1b", 0.5, 0.5, 0.5]], "relaxed_in": "r²SCAN", "before_relaxation": {"source": "a calculated one from the Alexandria database", "space_group": "Pm-3", "cell": {"a": 5.586}, "sites": [["Zr", "6f", 0.2527, 0, 0.5], ["In", "1a", 0, 0, 0], ["Ga", "1b", 0.5, 0.5, 0.5]]}}, "notes_on_the_results": {"notes": ["Another structure of this formula, one from Alexandria in space group P4/mmm, lies 26 meV per atom below the crystal. That structure has a formation energy of −0.322 eV per atom and 21.4 Å³ per atom, and is listed with 8 atoms in its primitive cell. On its own mesh of k-points, that structure's gap is zero in r²SCAN.", "No lower state came from starting with parallel or opposed spins. The first, coarse run had moments, which died in the relaxation."]}, "run_times": {"relaxation_and_ground_state": ["The learned potential PET-MAD, first guess at the structure, which DFT may not use (8 atoms): 15 s on 4 vCPUs (Intel Xeon).", "r²SCAN single point, 11 runs (8 atoms): from 5 s (250 k-points, light settings) to 30 s (250 k-points, spin-polarised, light settings) on 4 vCPUs, summing to 2.7 min.", "r²SCAN single point, 6 runs (16 atoms, spin-polarised, light settings): from 7 s (5×5×5 k-mesh) to 26 s (128 k-points) on 16 vCPUs, summing to 86 s.", "r²SCAN relaxation, 2 runs (8 atoms, 250 k-points, spin-polarised, 4 steps): 10 to 23 s each on 16 vCPUs.", "r²SCAN single point with band energies (8 atoms, 250 k-points, bands at 98 k-points): 17 s on 4 vCPUs (AMD EPYC).", "Together these used 45 vCPU-minutes."]}}